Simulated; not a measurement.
{"formula": "NiIr3", "space_group": "I4/mmm", "property": "orbital make-up of the electronic states", "method": {"name": "r²SCAN, with Löwdin's projections of the states", "program": "our DFT code", "known_error": "In our tests on 61 crystals, our DFT code and VASP agreed within 0.05 eV on a centre and 1 point on a share nine times in ten, but another choice of orbitals often changes a share by 10 to 60% of itself, and typically moves a centre by 0.1 eV, or by 0.3 for an early metal's d and 0.7 for a metal's p."}, "notes": ["Our DFT code projects the states on free atoms' orbitals, made orthogonal by Löwdin's method, and our own script averages over energy, so counts and shares are approximate.", "A shell's centre is the mean energy of the middle 80% of its filled states, over all its element's atoms, and its marks are the means around their 10% and 90% points. Its count includes its share of the bonds, so a formally empty shell has one too.", "Energies are from the Fermi level, and states are counted down to −12 eV. A shell may have gaps between its marks, so its centre is a mean and needn't be a level. Weight in a distant band can pull a mark far out, and the centre too.", "Densities of states are of both spins, and are converged to about 5%, except beside narrow peaks and in dips. Those at the Fermi level are averaged over about 0.1 eV, so beside a steep edge they take in its tail.", "The rest of the states lies in shells that aren't named, such as most elements' outer s, or in no orbital, as between the atoms. Most metals' empty p shells aren't projected on, so their neighbours' counts and shares take in part of that weight.", "These states are calculated without spin–orbit coupling, which would split Ir 5d.", "The remaining notes are on the crystal's structure and ground state.", "r²SCAN can give a metal moments that are too large, or that the real one lacks, and can choose the wrong order."], "values": {"filled_shells": {"Ni 3d": {"electrons_per_atom": 8.7, "centre_eV": -2.25, "lower_mark_eV": -4.5, "upper_mark_eV": -0.6}, "Ir 5d": {"electrons_per_atom": 7.9, "centre_eV": -3.76, "lower_mark_eV": -6.5, "upper_mark_eV": -0.8}}, "states_at_the_fermi_level_per_eV_per_atom": 1.0, "mean_states_per_eV_per_atom_in_ranges_from_the_fermi_level": {"−1.5 to 0 eV": 1.26, "−0.3 to 0 eV": 1.17, "0 to 0.3 eV": 0.83, "0 to 1.5 eV": 0.9}, "shares_at_the_fermi_level_percent": {"Ir 5d": 65, "Ni 3d": 30, "the rest": 6}, "states_at_the_fermi_level_per_eV_per_atom_of_its_element": {"Ni 3d": 1.17, "Ir 5d": 0.86}}, "structure": {"cell": {"a": 3.769, "c": 7.561}, "sites": [["Ni", "2a", 0, 0, 0], ["Ir", "2b", 0, 0, 0.5], ["Ir", "4d", 0, 0.5, 0.25]], "relaxed_in": "r²SCAN", "starting_structure": "a calculated one from the Materials Project"}, "ground_state": {"method": "r²SCAN", "program": "our DFT code", "energy_above_hull_meV_per_atom": 18, "magnetic_order": "ferromagnetic"}, "notes_on_the_results": {"notes": ["Within 1.5 eV of the Fermi level the density of states, per eV and atom and averaged over about 0.1 eV, is highest (1.45) at −1.35 eV. Within 1.5 eV of the Fermi level it is lowest (0.69) at the upper end of that range."]}, "run_times": {"this_property": ["Our DFT code, r²SCAN single point with density of states (4 atoms, 11×11×11 k-mesh, 19×19×19 k-mesh for the density of states, spin-polarised): 20 s on 16 vCPUs (AMD EPYC)."]}}